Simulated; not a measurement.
{"film": "amorphous In–Ga oxide (In:Ga = 2:1)", "defect": "none", "method": "Plane-wave PAW DFT in VASP 6.6.1, with the potentials In_d, Ga_d_GW, Zn, O and H, at 450 eV, in a periodic amorphous cell of about 72 metal atoms, made self-consistent at the one k-point (¼, ¼, ¼). Each run begins with a rough one in PBEsol, which in a charged cell gives a BRMIX warning, as it starts from neutral atoms. Every run is a single point at a structure that r²SCAN relaxed in our DFT code, in a cell that a learned potential had quenched. The O K edge is the absorption of X-rays by one O's 1s electron, in the dipole approximation, as the mean of three polarisations. The cell is made self-consistent, without spin, with a whole 1s electron or half of one taken from that O and from the cell, in the meta-GGA r²SCAN or LAK. With that density held, the empty levels are found at four special k-points. A line's energy is its level, plus the cost in total energy of the whole hole in the same functional, plus one constant for each method, which puts crystalline ZnO's highest peak at 537.6 eV, the median of seven published spectra, which span 1.1 eV. Lines are Gaussians, 1 eV wide at half height, and there are no vibrations or excitations of a second electron. Everything is for 528 to 548 eV. The edge is where the cross-section first reaches 0.25 Mb, the mean energy is weighted by it, and a peak is a maximum that stands out by 3% of the highest. An initial-state shift is the depth of r²SCAN's 1s level with no hole, less the mean in the perfect cell. The O were drawn at random. In, Ga and Zn count as bonded to O within 2.65, 2.35 and 2.5 Å, and to H within 2.45, 2.2 and 2.25, and H to O within 1.3.", "film's_making": "The film is modelled by 8 cubic, periodic and stoichiometric cells of 180 atoms, with no surface and no hydrogen of their own. A learned potential cooled each from a melt, at 10 K/ps from 1,900 to 700 K, at no pressure. r²SCAN relaxed the cells to zero pressure, though a cube keeps a shear stress of about 1 GPa, and aged them: it put a vacancy (neutral, and +2) or a proton at each O, or a hydride beside each metal atom, relaxed, undid that and relaxed again, and kept any form that was over 0.04 eV lower with no O–O or metal–metal bond. A wider search can still find lower ones. A sputtered or ALD film isn't made so, and its structure may differ.", "known_errors": "At three sites in r²SCAN with a whole hole, a 3×3×3 mesh in place of the four k-points changed the cross-section by 1% on average, and moved the edge and peaks by at most 0.1 eV, though a faint peak can come or go. No larger cell was tried, and no second code has repeated a spectrum.", "lab_check": "Six measured peaks of crystalline β-Ga₂O₃, In₂O₃ and Mg(OH)₂ were compared with our nearest ones. On the scale that we had fixed beforehand, from the highest peaks of ZnO and MgO, r²SCAN's with a whole hole were 1.0 eV off on average, or 30% of the peaks' spacing, which misses our bar of 15%. That matched different peaks of MgO, so after seeing the spectra we set the scale here on ZnO alone. On it the miss is 0.5 eV (15%) with a whole hole in either functional, which is no fresh test. Half a hole does as well on the oxides, but gives no separate first peak in the hydroxide. The heights weren't checked, and we found no measured spectrum of a film like these or of a defect.", "series": "O K edges: perfect cells of amorphous In–Ga oxide (In:Ga = 2:1)", "cell": {"name": "cell 4", "atoms": "In48 Ga24 O108", "side_Å": 13.19, "film's_density_g/cm³": 6.44}, "atoms": [{"O": "atom 136", "neighbours_(and_how_many_O_each_metal_has)": "Ga at 1.93 Å (4 O), In at 2.10 Å (6 O), In at 2.17 Å (6 O), In at 2.34 Å (7 O)", "initial-state_shift_in_r²SCAN_eV": 0.07, "cross-section_in_Mb_at_every_0.5_eV_from_528_eV": {"r²SCAN, whole hole": "0.00 0.00 0.00 0.00 0.00 0.01 0.02 0.06 0.15 0.31 0.61 1.05 1.27 1.06 0.70 0.54 0.58 0.62 0.68 0.90 1.12 1.07 0.88 0.70 0.54 0.44 0.39 0.37 0.36 0.32 0.31 0.31 0.30 0.28 0.28 0.30 0.34 0.38 0.41 0.41 0.40"}, "peaks_in_eV_(and_Mb)": {"r²SCAN, whole hole": "534.0 (1.27), 538.1 (1.13)", "r²SCAN, half a hole": "534.1 (1.27), 538.2 (1.31)", "LAK, whole hole": "534.0 (1.23), 538.2 (1.07)"}, "edge_eV": {"r²SCAN, whole hole": 532.35, "r²SCAN, half a hole": 532.26, "LAK, whole hole": 532.34}, "mean_energy_eV": {"r²SCAN, whole hole": 538.56, "r²SCAN, half a hole": 538.8, "LAK, whole hole": 538.57}}, {"O": "atom 84", "neighbours_(and_how_many_O_each_metal_has)": "Ga at 2.01 Å (5 O), In at 2.14 Å (5 O), In at 2.15 Å (6 O), In at 2.37 Å (6 O)", "initial-state_shift_in_r²SCAN_eV": -0.04, "cross-section_in_Mb_at_every_0.5_eV_from_528_eV": {"r²SCAN, whole hole": "0.00 0.00 0.00 0.00 0.00 0.02 0.06 0.14 0.31 0.65 1.06 1.11 1.05 0.93 0.62 0.44 0.42 0.47 0.60 0.65 0.59 0.60 0.67 0.69 0.72 0.79 0.76 0.69 0.62 0.56 0.50 0.48 0.45 0.37 0.33 0.32 0.30 0.30 0.27 0.25 0.25"}, "peaks_in_eV_(and_Mb)": {"r²SCAN, whole hole": "533.3 (1.14), 537.4 (0.65), 540.6 (0.79)", "r²SCAN, half a hole": "534.2 (1.10), 537.2 (0.71), 540.6 (0.93)", "LAK, whole hole": "533.3 (1.10), 537.4 (0.60), 540.5 (0.76)"}, "edge_eV": {"r²SCAN, whole hole": 531.85, "r²SCAN, half a hole": 531.74, "LAK, whole hole": 531.84}, "mean_energy_eV": {"r²SCAN, whole hole": 538.58, "r²SCAN, half a hole": 538.82, "LAK, whole hole": 538.59}}, {"O": "atom 131", "neighbours_(and_how_many_O_each_metal_has)": "Ga at 1.86 Å (4 O), In at 2.17 Å (5 O), In at 2.22 Å (7 O), In at 2.41 Å (7 O)", "initial-state_shift_in_r²SCAN_eV": -0.12, "cross-section_in_Mb_at_every_0.5_eV_from_528_eV": {"r²SCAN, whole hole": "0.00 0.00 0.00 0.00 0.00 0.01 0.03 0.08 0.22 0.50 0.92 1.19 1.00 0.60 0.42 0.44 0.55 0.68 0.81 0.92 1.01 1.07 0.96 0.81 0.66 0.54 0.47 0.44 0.38 0.35 0.34 0.31 0.26 0.24 0.24 0.25 0.28 0.30 0.30 0.30 0.31"}, "peaks_in_eV_(and_Mb)": {"r²SCAN, whole hole": "533.5 (1.19), 538.4 (1.07)", "r²SCAN, half a hole": "533.6 (1.09), 538.6 (1.27)", "LAK, whole hole": "533.5 (1.15), 538.5 (1.01)"}, "edge_eV": {"r²SCAN, whole hole": 532.08, "r²SCAN, half a hole": 531.96, "LAK, whole hole": 532.06}, "mean_energy_eV": {"r²SCAN, whole hole": 538.38, "r²SCAN, half a hole": 538.65, "LAK, whole hole": 538.38}}, {"O": "atom 137", "neighbours_(and_how_many_O_each_metal_has)": "In at 2.08 Å (5 O), In at 2.15 Å (5 O), In at 2.24 Å (6 O)", "initial-state_shift_in_r²SCAN_eV": -0.3, "cross-section_in_Mb_at_every_0.5_eV_from_528_eV": {"r²SCAN, whole hole": "0.00 0.00 0.00 0.02 0.07 0.25 0.56 0.77 0.85 0.78 0.62 0.49 0.43 0.43 0.47 0.60 0.77 0.77 0.73 0.80 0.74 0.63 0.59 0.60 0.57 0.50 0.45 0.41 0.36 0.34 0.32 0.29 0.29 0.29 0.29 0.27 0.27 0.28 0.30 0.34 0.38"}, "peaks_in_eV_(and_Mb)": {"r²SCAN, whole hole": "532.0 (0.85), 536.2 (0.80), 537.6 (0.80)", "r²SCAN, half a hole": "532.0 (0.91), 536.0 (0.88), 537.5 (0.90), 539.5 (0.84)", "LAK, whole hole": "532.0 (0.77), 536.1 (0.76), 537.6 (0.80)"}, "edge_eV": {"r²SCAN, whole hole": 530.5, "r²SCAN, half a hole": 530.31, "LAK, whole hole": 530.4}, "mean_energy_eV": {"r²SCAN, whole hole": 537.84, "r²SCAN, half a hole": 537.93, "LAK, whole hole": 537.82}}, {"O": "atom 116", "neighbours_(and_how_many_O_each_metal_has)": "Ga at 1.82 Å (4 O), In at 2.04 Å (5 O), In at 2.19 Å (6 O)", "initial-state_shift_in_r²SCAN_eV": -0.56, "cross-section_in_Mb_at_every_0.5_eV_from_528_eV": {"r²SCAN, whole hole": "0.00 0.00 0.00 0.00 0.01 0.02 0.06 0.14 0.32 0.56 0.80 1.05 1.00 0.71 0.48 0.40 0.47 0.61 0.77 0.86 0.83 0.76 0.74 0.76 0.77 0.76 0.72 0.61 0.49 0.39 0.33 0.31 0.30 0.32 0.33 0.29 0.25 0.24 0.27 0.30 0.29"}, "peaks_in_eV_(and_Mb)": {"r²SCAN, whole hole": "533.7 (1.08), 537.6 (0.86), 539.8 (0.77), 544.8 (0.33)", "r²SCAN, half a hole": "533.9 (1.03), 537.6 (0.93), 540.6 (1.01), 544.4 (0.43)", "LAK, whole hole": "533.6 (1.06), 537.6 (0.82), 539.6 (0.75)"}, "edge_eV": {"r²SCAN, whole hole": 531.83, "r²SCAN, half a hole": 531.82, "LAK, whole hole": 531.79}, "mean_energy_eV": {"r²SCAN, whole hole": 538.5, "r²SCAN, half a hole": 538.85, "LAK, whole hole": 538.46}}, {"O": "atom 142", "neighbours_(and_how_many_O_each_metal_has)": "In at 2.08 Å (5 O), In at 2.18 Å (6 O), In at 2.18 Å (6 O), In at 2.25 Å (6 O)", "initial-state_shift_in_r²SCAN_eV": 0.45, "cross-section_in_Mb_at_every_0.5_eV_from_528_eV": {"r²SCAN, whole hole": "0.00 0.00 0.00 0.00 0.00 0.00 0.01 0.05 0.16 0.40 0.74 1.04 1.14 1.03 0.81 0.73 0.83 0.92 0.98 0.99 0.90 0.72 0.59 0.54 0.51 0.46 0.40 0.35 0.30 0.29 0.29 0.29 0.26 0.22 0.19 0.18 0.19 0.20 0.22 0.24 0.24"}, "peaks_in_eV_(and_Mb)": {"r²SCAN, whole hole": "533.9 (1.14), 537.3 (0.99)", "r²SCAN, half a hole": "534.2 (1.10), 537.4 (1.25)", "LAK, whole hole": "534.0 (1.10), 537.2 (0.94)"}, "edge_eV": {"r²SCAN, whole hole": 532.23, "r²SCAN, half a hole": 532.07, "LAK, whole hole": 532.23}, "mean_energy_eV": {"r²SCAN, whole hole": 537.85, "r²SCAN, half a hole": 538.11, "LAK, whole hole": 537.85}}, {"O": "atom 132", "neighbours_(and_how_many_O_each_metal_has)": "In at 2.06 Å (6 O), In at 2.09 Å (5 O), In at 2.12 Å (6 O), In at 2.36 Å (6 O)", "initial-state_shift_in_r²SCAN_eV": -0.09, "cross-section_in_Mb_at_every_0.5_eV_from_528_eV": {"r²SCAN, whole hole": "0.00 0.00 0.00 0.00 0.00 0.02 0.08 0.18 0.38 0.69 0.99 1.03 0.79 0.56 0.41 0.41 0.57 0.75 0.74 0.66 0.64 0.69 0.76 0.78 0.78 0.70 0.57 0.51 0.48 0.42 0.33 0.30 0.32 0.33 0.37 0.40 0.38 0.35 0.33 0.32 0.33"}, "peaks_in_eV_(and_Mb)": {"r²SCAN, whole hole": "533.3 (1.06), 536.7 (0.77), 539.7 (0.79), 545.5 (0.40)", "r²SCAN, half a hole": "533.3 (1.06), 536.5 (0.79), 539.7 (0.99), 545.2 (0.46)", "LAK, whole hole": "533.3 (1.00), 536.6 (0.75), 539.7 (0.76), 545.3 (0.41)"}, "edge_eV": {"r²SCAN, whole hole": 531.71, "r²SCAN, half a hole": 531.57, "LAK, whole hole": 531.68}, "mean_energy_eV": {"r²SCAN, whole hole": 538.62, "r²SCAN, half a hole": 538.79, "LAK, whole hole": 538.63}}, {"O": "atom 86", "neighbours_(and_how_many_O_each_metal_has)": "Ga at 1.85 Å (5 O), Ga at 2.05 Å (5 O), In at 2.18 Å (6 O), In at 2.29 Å (7 O)", "initial-state_shift_in_r²SCAN_eV": 0.28, "cross-section_in_Mb_at_every_0.5_eV_from_528_eV": {"r²SCAN, whole hole": "0.00 0.00 0.00 0.00 0.00 0.00 0.02 0.06 0.16 0.38 0.69 0.86 0.90 0.85 0.73 0.59 0.53 0.55 0.71 0.95 1.06 1.05 0.97 0.87 0.83 0.79 0.65 0.53 0.47 0.44 0.38 0.31 0.25 0.24 0.25 0.23 0.22 0.22 0.21 0.23 0.28"}, "peaks_in_eV_(and_Mb)": {"r²SCAN, whole hole": "533.9 (0.90), 538.1 (1.07)", "r²SCAN, half a hole": "533.6 (0.84), 538.5 (1.18), 540.1 (1.15)", "LAK, whole hole": "533.9 (0.88), 538.1 (1.00)"}, "edge_eV": {"r²SCAN, whole hole": 532.24, "r²SCAN, half a hole": 532.1, "LAK, whole hole": 532.23}, "mean_energy_eV": {"r²SCAN, whole hole": 538.5, "r²SCAN, half a hole": 538.85, "LAK, whole hole": 538.49}}], "mean_spectrum_of_those_atoms": {"cross-section_in_Mb_at_every_0.5_eV_from_528_eV": {"r²SCAN, whole hole": "0.00 0.00 0.00 0.00 0.01 0.04 0.10 0.19 0.32 0.53 0.80 0.98 0.95 0.77 0.58 0.52 0.59 0.67 0.75 0.84 0.86 0.82 0.77 0.72 0.67 0.62 0.55 0.49 0.43 0.39 0.35 0.33 0.30 0.29 0.28 0.28 0.28 0.28 0.29 0.30 0.31", "r²SCAN, half a hole": "0.00 0.00 0.00 0.01 0.03 0.07 0.13 0.23 0.36 0.54 0.77 0.93 0.95 0.83 0.67 0.61 0.65 0.73 0.84 0.94 0.99 0.98 0.96 0.92 0.88 0.81 0.73 0.64 0.58 0.52 0.46 0.41 0.37 0.36 0.34 0.33 0.33 0.32 0.33 0.34 0.35", "LAK, whole hole": "0.00 0.00 0.00 0.00 0.02 0.05 0.11 0.19 0.31 0.52 0.78 0.95 0.92 0.76 0.58 0.53 0.58 0.65 0.72 0.80 0.82 0.78 0.74 0.70 0.65 0.59 0.53 0.47 0.42 0.38 0.35 0.32 0.30 0.29 0.29 0.28 0.27 0.28 0.28 0.29 0.30"}, "peaks_in_eV_(and_Mb)": {"r²SCAN, whole hole": "533.6 (0.99), 537.8 (0.86)", "r²SCAN, half a hole": "533.8 (0.96), 538.2 (0.99)", "LAK, whole hole": "533.7 (0.96), 537.8 (0.82)"}, "edge_eV": {"r²SCAN, whole hole": 531.78, "r²SCAN, half a hole": 531.59, "LAK, whole hole": 531.78}, "mean_energy_eV": {"r²SCAN, whole hole": 538.36, "r²SCAN, half a hole": 538.6, "LAK, whole hole": 538.35}}, "run_times": ["r²SCAN ground state, with core levels and field gradients, in VASP (180 atoms): 1,107 s on 16 vCPUs (AMD EPYC).", "r²SCAN single point with a core hole, and its absorption at that density, in VASP, 8 runs (180 atoms): 1,879 to 3,575 s each on 16 vCPUs (AMD EPYC, Intel Xeon).", "r²SCAN single point with half a core hole, and its absorption at that density, in VASP, 8 runs (180 atoms): 2,425 to 3,276 s each on 16 vCPUs (AMD EPYC, Intel Xeon).", "LAK single point with a core hole, and its absorption at that density, in VASP, 8 runs (180 atoms): 2,094 to 2,863 s each on 16 vCPUs (AMD EPYC, Intel Xeon).", "LAK ground state, with core levels and field gradients, in VASP (180 atoms): 707 s on 16 vCPUs (Intel Xeon)."]}